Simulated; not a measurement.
{"formula": "La4P2Cl3", "space_group": "P-3m1", "property": "Bader charges", "method": {"name": "r²SCAN+rVV10, with Bader's analysis of the density", "program": "our DFT code", "known_error": "In our tests on over 100 crystals, our DFT code's and VASP's mean charges of an element differed by 0.01 e in the median, and by about 0.3 e at most, in perchlorates, where our DFT code's match a calculation with all the electrons."}, "notes": ["Sites are numbered by element in the order of the structure's list, and are given only where an element's atoms differ by 0.05 e or more.", "A Bader charge is not an oxidation state: in a salt it's usually smaller, and in an alloy it also counts how the atoms share the space.", "Our own script averages the atoms' charges, and gives any maximum of the density on a bond between two like atoms of a non-metal or metalloid to those atoms.", "Electrons between the atoms, as in an electride, count as an atom's unless the density has a maximum there."], "structure": {"cell": {"a": 4.213, "c": 16.271}, "sites": [["La", "2c", 0, 0, 0.3125], ["La", "2d", "1/3", "2/3", 0.1139], ["P", "2d", "1/3", "2/3", 0.7878], ["Cl", "1a", 0, 0, 0], ["Cl", "2d", "1/3", "2/3", 0.4151]], "relaxed_in": "r²SCAN+rVV10", "starting_structure": "a calculated one from the Alexandria database"}, "values": {"mean_charges_e": {"La": 1.6, "P": -1.91, "Cl": -0.86}, "charges_of_unlike_sites_e": {"La1": 1.72, "La2": 1.48, "Cl1": -1.01, "Cl2": -0.78}, "mean_basin_volumes_Å3": {"La": 23.3, "P": 31.2, "Cl": 31.2}}, "ground_state": {"method": "r²SCAN+rVV10", "program": "our DFT code", "energy_above_hull_meV_per_atom": 7, "magnetic_order": "none"}, "run_times": {"this_property": ["Our DFT code, r²SCAN+rVV10 single point with Bader charges (9 atoms, 441 k-points): 5 s on 16 vCPUs (AMD EPYC)."]}}